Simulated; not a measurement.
{"formula": "Ca3Zn8Sn3", "space_group": "Immm", "property": "Mössbauer parameters", "of": {"nucleus": "119Sn"}, "method": {"name": "r²SCAN", "program": "dft", "known_error": "In our tests its isomer shifts missed 27 measured ones by 0.12 mm/s on average, and its splittings were typically a quarter off, and too large for tin(II)."}, "notes": ["The parameters are for atoms at rest. Velocities are for the γ ray of 23.87 keV. The splitting has the sign of eQVzz, for the excited level's tabulated quadrupole moment Q of −132 mb (Stone, IAEA, INDC(NDS)-0833, 2021). A site's number counts its element's sites in the structure's order.", "The isomer shift is against CaSnO₃ or SnO₂, from the density at the nucleus by a straight line that is fitted to the measured shifts of 27 sites. How well it ranks similar crystals hasn't been tested.", "Spin–orbit coupling is left out, which can move the gradients at and beside Sn. In our tests it moved some heavy elements' by next to nothing, and Bi's in Bi₂Se₃ by over half.", "The remaining notes are on the crystal's structure and ground state.", "r²SCAN puts grey tin, the reference for Sn, about 0.1 eV per atom too far below white tin, the metal (against the real difference in Mehl et al., arXiv:2010.07168). So a metal's formation energy can be about 0.1 eV too high for each Sn atom, as our fit to measured intermetallics also finds, with a wide scatter. That changes its energy above the hull only where elemental Sn is a competing phase."], "values": {"sites": {"Sn1": {"isomer_shift_mm_per_s": 2.44, "quadrupole_splitting_mm_per_s": 1.66, "Vzz_1e21_V_per_m2": -18.3, "asymmetry": 0.77, "Vzz_axis": "along c"}, "Sn2": {"isomer_shift_mm_per_s": 2.02, "quadrupole_splitting_mm_per_s": -0.74, "Vzz_1e21_V_per_m2": 8.92, "asymmetry": 0.0, "Vzz_axis": "along a"}}, "mean_isomer_shift_mm_per_s": 2.16}, "structure": {"cell": {"a": 4.305, "b": 10.303, "c": 12.984}, "sites": [["Ca", "2a", 0, 0, 0], ["Ca", "4i", 0, 0, 0.3109], ["Zn", "8l", 0, 0.2567, 0.1635], ["Zn", "8l", 0, 0.3796, 0.3326], ["Sn", "2d", 0.5, 0, 0.5], ["Sn", "4h", 0, 0.2271, 0.5]], "relaxed_in": "r²SCAN", "starting_structure": "a calculated one from the Alexandria database"}, "ground_state": {"method": "r²SCAN", "program": "dft", "energy_above_hull_meV_per_atom": 110, "magnetic_order": "none"}, "notes_on_the_results": {"notes": ["By Löwdin's projections, Sn1's valence shell holds 1.59 s and 2.94 p electrons, of which the p orbital along the axis of Vzz holds 1.26 electrons, and the two across it 0.84 each on average; Sn2's valence shell holds 1.61 s and 3.52 p electrons, of which the p orbital along the axis of Vzz holds 1.10 electrons, and the two across it 1.21 each on average. These counts move charge from anions to cations, so they compare only between sites with like neighbours, and to about 0.03 electron. In our tests such counts followed large changes of a gradient, but not always those of about 10%. In a few test crystals an s electron was worth about +3.6 mm/s of shift, and a p electron −0.4."]}, "run_times": {"this_property": ["r²SCAN single point with electric field gradients, 2 runs (14 atoms): 16 s (324 k-points) and 27 s (675 k-points) on 16 vCPUs (Intel Xeon).", "r²SCAN single point (14 atoms, 324 k-points): 31 s on 16 vCPUs (Intel Xeon).", "Together these used 20 vCPU-minutes."]}}